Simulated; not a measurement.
{"formula": "Ba3Ge2N2", "space_group": "P2_1/m", "property": "relaxed structure and formation energy", "method": {"name": "r²SCAN+rVV10", "program": "dft", "known_error": "On compounds with a large volume per atom in our tests, it missed measured formation enthalpies by 0.06 eV per atom and volumes by 1.7% on average. Its competing phases and elements may have used any of our builds. Put on one zero, their energies agreed within 0.13 meV per atom in nine of ten, but about one magnetic run in fifty ended in another state."}, "notes": ["A learned potential took the relaxation's first steps, and DFT finished it. No distortion of lower symmetry was looked for, except any that an order of spins or orbitals brings, so the crystal may be unstable against one.", "The hull is built from a list of measured and predicted phases of these elements, in the same method. Most of those were relaxed by a learned potential and then loosely by DFT, which in a few left the potential's cell as it was.", "The states at the Fermi level are averaged over about 0.1 eV.", "A label such as Ba1 counts that element's sites, in the structure's order.", "The formation energy is relative to bcc Ba, diamond Ge and N₂ molecules.", "Our list of phases has no other structure of this formula, so none was compared."], "values": {"formation_energy_eV_per_atom": -0.808, "energy_above_hull_meV_per_atom": 0, "cohesive_energy_eV_per_atom": 4.29, "band_gap_eV": 0.0, "states_at_fermi_level_per_eV_per_atom": 0.2, "unenhanced_sommerfeld_coefficient_mJ_per_K2_per_mol_of_atoms": 0.46, "density_g_per_cm3": 5.43, "volume_Å3_per_atom": 25.58, "magnetic_order": "none", "dimensions_of_bonding": 3, "is_polar": false, "nearest_neighbours_Å": {"Ge–N": 1.88, "Ge–Ge": 2.48, "Ba–N": 2.65}, "neighbours": {"Ba1": "5 N (1 at 2.72, 2 at 2.88 and 2 at 2.90 Å) and 3 Ge (2 at 3.26 and 1 at 3.68 Å)", "Ba2": "2 N at 2.77 Å (93° apart) and 5 Ge (2 at 3.40, 1 at 3.51 and 2 at 3.55 Å)", "Ba3": "3 N (1 at 2.65 and 2 at 2.79 Å) and 4 Ge (2 at 3.39 and 2 at 3.54 Å)", "Ge1": "2 N at 1.88 Å (106° apart) and 7 Ba at 3.26 to 3.51 Å", "Ge2": "2 Ge at 2.48 Å (108° apart) and 7 Ba at 3.54 to 3.82 Å", "N1 and N2": "1 Ge at 1.88 Å and 5 Ba at 2.65 to 2.90 Å [NGeBa₅ octahedron, angles 83 to 96°]"}, "shortest_distances_of_other_pairs_Å": {"Ba–Ba": 3.87}, "lowest_mixture_of_other_formulas": [{"formula": "Ba6Ge5N2", "space_group": "Pmmn", "share_of_atoms": 0.571, "formation_energy_eV_per_atom": -0.779, "structure_is_from": "the Materials Project"}, {"formula": "Ba5Ge2N6", "space_group": "C2/c", "share_of_atoms": 0.429, "formation_energy_eV_per_atom": -0.787, "structure_is_from": "the Materials Project"}], "energy_above_that_mixture_meV_per_atom": -25}, "measured": ["Measured at an unlisted temperature: a = 9.620 Å, b = 4.047 Å, c = 10.134 Å and β = 113.55° (Yamane and DiSalvo, Journal of Alloys and Compounds, 1996; COD 1005031). The relaxed volume is 1.0% smaller. In the measured cell, the relaxed fractional coordinates put every atom within 0.03 Å of its measured place.", "Measured: volume 25.83 Å³/atom (diffraction)."], "structure": {"cell": {"a": 9.627, "b": 4.016, "c": 10.111, "beta": 113.66}, "sites": [["Ba", "2e", 0.0284, 0.25, 0.1738], ["Ba", "2e", 0.6158, 0.25, 0.8572], ["Ba", "2e", 0.8129, 0.25, 0.4415], ["Ge", "2e", 0.2469, 0.25, 0.8467], ["Ge", "2e", 0.4222, 0.25, 0.4452], ["N", "2e", 0.0702, 0.25, 0.6756], ["N", "2e", 0.181, 0.25, -0.0017]], "relaxed_in": "r²SCAN+rVV10", "before_relaxation": {"source": "a measured one from the Crystallography Open Database", "space_group": "P2_1/m", "cell": {"a": 9.62, "b": 4.047, "c": 10.134, "beta": 113.55}, "sites": [["Ba", "2e", 0.0287, 0.25, 0.1739], ["Ba", "2e", 0.6143, 0.25, 0.8558], ["Ba", "2e", 0.8123, 0.25, 0.4416], ["Ge", "2e", 0.2468, 0.25, 0.8472], ["Ge", "2e", 0.4218, 0.25, 0.4455], ["N", "2e", 0.0715, 0.25, 0.6764], ["N", "2e", 0.183, 0.25, 0.0003]]}}, "notes_on_the_results": {"notes": ["Through its 5 N, Ba1 shares edges with 6 Ba, and corners with 8 Ba (Ba–N–Ba 95 to 175°). Through its 2 N, Ba2 shares an edge with 1 Ba, and corners with 6 Ba (Ba–N–Ba 93 to 175°). Through its 3 N, Ba3 shares edges with 3 Ba, and corners with 6 Ba (Ba–N–Ba 92 to 174°). That count leaves out Ge.", "The relaxed crystal is itself among the listed phases, one from the Materials Project, and the Materials Project or the COD lists a sample in its space group.", "No moments survive from a start with parallel spins.", "Its electrons could fill whole bands, but these overlap the next by at least 1.32 eV."]}, "run_times": {"relaxation_and_ground_state": ["r²SCAN+rVV10 single point (14 atoms, 32 k-points, spin-polarised): 25 s on 4 vCPUs (AMD EPYC).", "r²SCAN+rVV10 single point, 3 runs (14 atoms): from 6 s (100 k-points, light settings) to 16 s (240 k-points) on 16 vCPUs (AMD EPYC), summing to 32 s.", "r²SCAN+rVV10 relaxation (14 atoms, 120 k-points, 6 steps): 17 s on 16 vCPUs (AMD EPYC).", "r²SCAN+rVV10 single point with band energies (14 atoms, 120 k-points, bands at 201 k-points): 26 s on 16 vCPUs (AMD EPYC).", "Together these used 22 vCPU-minutes."]}}